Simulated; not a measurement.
{"formula": "SmEuCuS3", "space_group": "Pnma", "property": "altermagnetism and spin splitting", "method": {"name": "r²SCAN", "program": "our DFT code", "known_error": "Its classing of a given order agreed with a second analysis for all 137 antiferromagnets in our tests, so it is as sure as the calculated order and structure."}, "notes": ["These values belong to the calculated collinear order, which may well not be the real one, and another order would have others.", "The class leaves out the moments of the 4f electrons that are held in the core, and so holds only while those have no order of their own.", "The remaining notes are on the crystal's structure and ground state.", "Sm is calculated as trivalent, with its 4f electrons held in the core, so their moment and levels are left out. Its PAW file is pslibrary's, regenerated with an added f projector that was set by agreement with VASP.", "r²SCAN can make the volume of a compound of divalent Eu 5% too small. Sm's empty 4f level may really lie below the conduction band, and narrow the gap.", "r²SCAN puts europium's filled 4f states too high, so the real gap may be much wider than r²SCAN's.", "r²SCAN can choose the wrong magnetic order, or give one to a crystal that really has none."], "caution": "Some of these results are doubtful; see the notes after them.", "values": {"is_altermagnet_without_the_4f_moments_of_Sm": false, "largest_spin_moment_within_a_sphere_without_the_4f_moments_of_Sm_μB": 6.82, "best_other_order_less_best_altermagnet_meV_per_magnetic_atom": -0.4}, "structure": {"cell": {"a": 10.481, "b": 3.941, "c": 12.754}, "sites": [["Sm", "4c", 0.0206, 0.25, 0.2344], ["Eu", "4c", 0.2889, 0.25, 0.9985], ["Cu", "4c", 0.2295, 0.25, 0.725], ["S", "4c", 0.0491, 0.25, 0.6182], ["S", "4c", 0.263, 0.25, 0.3291], ["S", "4c", 0.3914, 0.25, 0.601]], "relaxed_in": "r²SCAN", "starting_structure": "a calculated one from the Materials Project"}, "ground_state": {"method": "r²SCAN", "program": "our DFT code", "energy_above_hull_meV_per_atom": 0, "magnetic_order_without_the_4f_moments_of_Sm": "antiferromagnetic", "kind_of_order_is_decided_in_this_method": false}, "notes_on_the_results": {"notes": ["In the calculated order, spins are parallel out to 3.94 Å, and opposed in all of the Eu–Eu pairs at 4.84 Å and in all at 6.37 Å. The real crystal's pattern can be another.", "It isn't an altermagnet, since an inversion takes one spin's atoms to the other's, which makes the two spins' bands the same at every k-point. Of the orders that were searched, the best altermagnet lies within 1 meV per Eu of it, which is too close to rank. That compares the best order of each sort on the structure and k-points of the search's rougher runs, and so leaves out what each gains by relaxing.", "The remaining notes are on the crystal's structure and ground state.", "Learned potentials relaxed some other structures of this formula and put them higher, and DFT didn't calculate them, so one may still be lower.", "The magnetic order is undecided, since the lowest states are too close to rank with confidence."]}}